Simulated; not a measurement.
{"formula": "Sr2Au4ZnSn3", "space_group": "P-4m2", "property": "relaxed structure and formation energy", "method": {"name": "r²SCAN", "program": "our DFT code", "known_error": "On alloys and other crystals with few anions or none in our tests, it missed measured formation enthalpies by 0.05 eV per atom and volumes by 1.5% on average. Its competing phases and elements may have used any of our builds. Put on one zero, their energies agreed within 0.13 meV per atom in nine of ten, but about one magnetic run in fifty ended in another state."}, "notes": ["A learned potential took the relaxation's first steps, and DFT finished it. No distortion of lower symmetry was looked for, except any that an order of spins or orbitals brings, so the crystal may be unstable against one.", "The values with spin–orbit coupling rest on a further run, with no atom moved. All the others leave it out. In our tests on six compounds, our DFT code and VASP differed by 0.01 eV per atom on average in the coupling's effect on the formation energy.", "The hull is built from a list of measured and predicted phases of these elements, in the same method. Most of those were relaxed by a learned potential and then loosely by DFT, which in a few left the potential's cell as it was.", "In our tests the cohesive energies of 22 transition metals missed by 0.4 eV per atom on average, and a compound carries its elements' errors in proportion.", "The states at the Fermi level are averaged over about 0.1 eV.", "A label such as Au1 counts that element's sites, in the structure's order.", "The formation energy is relative to fcc Sr (ferromagnetic in r²SCAN, unlike the real metal; the moments lower that metal by about 8 meV per Sr atom), fcc Au, hcp Zn and grey Sn.", "Our list of phases has no other structure of this formula, so none was compared.", "r²SCAN puts grey tin, the reference for Sn, about 0.1 eV per atom too far below white tin, the metal (against the real difference in Mehl et al., arXiv:2010.07168). So a metal's formation energy can be about 0.1 eV too high for each Sn atom, as our fit to measured intermetallics also finds, with a wide scatter. That changes its energy above the hull only where elemental Sn is a competing phase."], "structure": {"cell": {"a": 4.66, "c": 11.1}, "sites": [["Sr", "2g", 0, 0.5, 0.2476], ["Au", "1a", 0, 0, 0], ["Au", "1b", 0.5, 0.5, 0], ["Au", "2g", 0, 0.5, 0.6236], ["Zn", "1c", 0.5, 0.5, 0.5], ["Sn", "1d", 0, 0, 0.5], ["Sn", "2g", 0, 0.5, 0.8664]], "relaxed_in": "r²SCAN", "before_relaxation": {"source": "a calculated one from the Alexandria database", "space_group": "P-4m2", "cell": {"a": 4.76, "c": 10.997}, "sites": [["Sr", "2g", 0, 0.5, 0.2447], ["Au", "1a", 0, 0, 0], ["Au", "1b", 0.5, 0.5, 0], ["Au", "2g", 0, 0.5, 0.6219], ["Zn", "1c", 0.5, 0.5, 0.5], ["Sn", "1d", 0, 0, 0.5], ["Sn", "2g", 0, 0.5, 0.8678]]}}, "values": {"formation_energy_eV_per_atom": -0.581, "energy_above_hull_meV_per_atom": 7, "cohesive_energy_eV_per_atom": 3.43, "band_gap_eV": 0.0, "states_at_fermi_level_per_eV_per_atom": 0.4, "unenhanced_sommerfeld_coefficient_mJ_per_K2_per_mol_of_atoms": 0.95, "density_g_per_cm3": 9.54, "volume_Å3_per_atom": 24.1, "magnetic_order": "none", "formation_energy_with_spin_orbit_eV_per_atom": -0.592, "band_gap_with_spin_orbit_eV": 0.0, "states_at_fermi_level_with_spin_orbit_per_eV_per_atom": 0.4, "dimensions_of_bonding": 3, "is_polar": false, "nearest_neighbours_Å": {"Au–Sn": 2.69, "Au–Zn": 2.7, "Sr–Sn": 3.53}, "neighbours": {"Sr": "6 Sn (4 at 3.53 and 2 at 3.64 Å), 8 Au (4 at 3.59 and 4 at 3.60 Å) and 2 Zn at 3.64 Å [1 more Sn at 4.23 Å]", "Au1 and Au2": "4 Sn at 2.76 Å, 4 Au at 3.30 Å and 4 Sr at 3.60 Å", "Au3": "3 Sn (1 at 2.69 and 2 at 2.70 Å), 2 Zn at 2.70 Å and 4 Sr at 3.59 Å", "Zn": "4 Au at 2.70 Å, 4 Sn at 3.30 Å and 4 Sr at 3.64 Å [distorted cuboctahedron]", "Sn1": "4 Au at 2.70 Å, 4 Zn at 3.30 Å and 4 Sr at 3.64 Å", "Sn2": "5 Au (1 at 2.69 and 4 at 2.76 Å) and 4 Sr at 3.53 Å [1 more Sr at 4.23 Å]"}, "lowest_mixture_of_other_formulas": [{"formula": "SrAu2Sn2", "space_group": "P4/nmm", "share_of_atoms": 0.655, "formation_energy_eV_per_atom": -0.585, "structure_is_from": "the Materials Project"}, {"formula": "Sr2Au6Zn3", "space_group": "R-3c", "share_of_atoms": 0.131, "formation_energy_eV_per_atom": -0.593, "structure_is_from": "the Materials Project"}, {"formula": "SrAuSn", "space_group": "Pnma", "share_of_atoms": 0.114, "formation_energy_eV_per_atom": -0.815, "structure_is_from": "the Materials Project"}, {"formula": "SrAu4Zn9", "space_group": "I4/mcm", "share_of_atoms": 0.1, "formation_energy_eV_per_atom": -0.346, "structure_is_by_analogy": true}], "energy_above_that_mixture_meV_per_atom": 7}, "notes_on_the_results": {"notes": ["No lower state came from starting with parallel spins."]}, "run_times": {"relaxation_and_ground_state": ["The learned potential PET-MAD, first guess at the structure, which DFT may not use (10 atoms): 15 s on 4 vCPUs (AMD EPYC).", "Our DFT code, r²SCAN single point, 5 runs (10 atoms): from 13 s (128 k-points, light settings) to 29 s (384 k-points) on 4 vCPUs (AMD EPYC), summing to 95 s.", "Our DFT code, r²SCAN relaxation, 2 runs (10 atoms, 4 steps): 14 s (192 k-points) and 19 s (384 k-points) on 16 vCPUs (AMD EPYC).", "Our DFT code, r²SCAN single point with band energies (10 atoms, 196 k-points, bands at 101 k-points): 15 s on 16 vCPUs (AMD EPYC).", "Our DFT code, r²SCAN single point with density of states (10 atoms, 147 k-points, 1,176-point k-mesh for the density of states): 21 s on 16 vCPUs (AMD EPYC).", "Our DFT code, r²SCAN+SOC single point with density of states (10 atoms, 147 k-points, 1,176-point k-mesh for the density of states): 50 s on 16 vCPUs (AMD EPYC).", "Together these used 39 vCPU-minutes."]}}